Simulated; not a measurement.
{"property": "XPS core-level shifts at a defect", "host": "rock-salt MgO", "formula": "MgO", "space_group": "Fm-3m", "defect": "F on a site of O next to a vacancy of O", "symbol": "F_O–v_O(+1)", "charge": 1, "series": ["Core-level shifts of F in rock-salt MgO", "Core-level shifts of the host's atoms around a guest on a site of O next to a vacancy of O in rock-salt MgO"], "method": "Every value is calculated by DFT, and not measured, in the plane-wave PAW program VASP 6.6.1. The cell has 160 sites, on a lattice from r²SCAN in our DFT code, with one mean-value k-point, a cutoff of 410 eV and the PAW files F, Mg_GW and O. The start is the lowest state of this charge in an earlier search of many sites, shapes and spins, in r²SCAN and HSE06. Its relaxation is in the meta-GGA r²SCAN, as a closed shell. That state's bonds, charges and core levels are used to choose at most three atoms, within 5.5 Å of the defect. On that structure, r²SCAN, the screened hybrid HSE06 and the GGA PBEsol give each one's binding energy as the difference of two total energies (ΔSCF), without and with a whole core hole. Its electron leaves the cell, the valence electrons relax, and the atoms and the other core electrons are held. The hole has no spin, and there is no spin–orbit coupling. Such an energy holds a constant of the PAW file, so only its shift is given, from a reference in the same supercell. Our own code aligns each cell with the perfect one by its far atoms' core levels, and takes out the potential of a charged defect's images, as Kumagai and Oba's point charges (Phys. Rev. B 89, 195205) in the crystal's calculated static permittivity. Bader charges are from critic2, with the smooth valence density summed in the whole density's basins, so they can differ from all-electron ones. The warm-ups start from neutral atoms' density, which in a charged cell draws a harmless warning from VASP's mixer (BRMIX).", "definitions": "A positive shift is to a higher binding energy. It's that between two peaks of one sample, with one Fermi level, in the limit of few defects. A defect that moves the Fermi level also moves all the peaks together, which isn't counted. A charged defect's own potential is counted, with no screening by free carriers or by a nearby defect of the other sign. The initial-state part is from the Kohn–Sham core level in the ground state, and the screening part is the rest, which is negative where the electrons screen the hole better than at the reference. The final state is the one that an SCF with a closed shell reached, and there are no satellites, widths or intensities. Few atoms lie beside a dilute defect, so a shift doesn't show that its peak could be seen. A small v is a vacancy.", "lab_check": "This method missed its lab check, whose mark was a mean miss of 25%. On 36 shifts of a host's atom with one or two known bonds changed, r²SCAN's mean miss was 0.63 eV, or 56% of the measured shifts' mean size (59% in HSE06 and 52% in PBEsol). Of the 34 that were measured at 0.3 eV or more, it gave 33 the right sign and 1 almost no shift, but it gave the smaller shift of Si–H in silicon the wrong sign. All are lines of O, C, Si, Ge or As, so no metal's line was checked, and none was measured at a lone defect in a bulk crystal. They are of the same bond at a surface, at an interface or in a film, where its strain, screening and charge differ. Our shift was too large in 13 of the 14 where our defect was charged (mostly O–H), and too small in 15 of the 22 where it was neutral. On 6 shifts between two forms of a guest, mostly in heavily doped or implanted samples, r²SCAN's mean miss was 2.55 eV (89%), with every sign right. Most of that miss is from two shifts in SiO₂ between forms of opposite charge, which it made about 2.5 times too large.", "known_error": "In our tests in r²SCAN, a cell about twice as large moved 35 shifts at 16 charged defects by a mean 0.02 eV (1.5% of their mean size) and at most 0.08, and 12 shifts at 6 neutral ones by a mean 0.04 eV (6%) and at most 0.15, at a deep defect in silicon. A cutoff of 600 eV with harder PAW files for the light elements moved 20 shifts by a mean 0.01 eV (0.7%). Like atoms' core levels in the perfect cells differ by up to 0.04 eV, and mostly by under 0.01, so a shift of under 0.1 eV means little. Searching 61 defects again, with three times the random moves, found a lower state at 7 of their 183 stable charges (4%).", "notes": ["In r²SCAN 1.23 electrons lie in Bader basins with no nucleus, in the vacancy or in bonds, and no atom's charge counts them.", "In our test on one pair of gas molecules, the frozen core of this PAW file for Mg made the Mg 2p shift 13% larger than all-electron ΔSCF's in PySCF."], "lines": [{"line": "F 1s", "atom": "F1", "which": "the defect's own F", "neighbours_in_r²SCAN": "6 Mg at 2.16 to 2.25 Å", "Bader_charge_in_r²SCAN_e": -0.95, "against": "the line of F_O(+1) in the same crystal", "shift_eV": {"r²SCAN": -0.25, "HSE06": -0.25, "PBEsol": -0.24}, "agreement_between_methods": "The three methods agree on the sign. They span 0.01 eV, or 4% of their mean size.", "parts_in_r²SCAN_eV": {"initial_state": -0.07, "screening": -0.18}, "alignment_and_images_included_in_r²SCAN_eV": -0.05, "reference_sites_in_r²SCAN": [{"neighbours": "6 Mg at 2.21 Å", "Bader_charge_e": -0.94}]}, {"line": "Mg 2p", "atom": "Mg2", "which": "the Mg whose bonds the defect changes most, or one of several such, which is on or near a site of its own, 2.1 Å from the nearest part of the defect", "neighbours_in_r²SCAN": "4 O at 2.02 to 2.09 Å and 1 F at 2.25 Å", "Bader_charge_in_r²SCAN_e": 1.62, "against": "the line of Mg in the perfect crystal", "shift_eV": {"r²SCAN": 0.27, "HSE06": 0.3, "PBEsol": 0.32}, "agreement_between_methods": "The three methods agree on the sign. They span 0.05 eV, or 17% of their mean size.", "parts_in_r²SCAN_eV": {"initial_state": 0.69, "screening": -0.42}, "alignment_and_images_included_in_r²SCAN_eV": 0.32, "reference_sites_in_r²SCAN": [{"neighbours": "6 O at 2.10 Å", "Bader_charge_e": 1.67}]}, {"line": "O 1s", "atom": "O17", "which": "of the O at and around the defect, the one with the largest initial-state shift, which is on or near a site of its own, 3.0 Å from the nearest part of the defect", "neighbours_in_r²SCAN": "6 Mg at 2.08 to 2.14 Å", "Bader_charge_in_r²SCAN_e": -1.68, "against": "the line of O in the perfect crystal", "shift_eV": {"r²SCAN": 0.34, "HSE06": 0.34, "PBEsol": 0.34}, "agreement_between_methods": "The three methods agree on the sign. They span 0.00 eV, or 0% of their mean size.", "parts_in_r²SCAN_eV": {"initial_state": 0.51, "screening": -0.17}, "alignment_and_images_included_in_r²SCAN_eV": 0.32, "reference_sites_in_r²SCAN": [{"neighbours": "6 Mg at 2.10 Å", "Bader_charge_e": -1.67}]}], "structure_in_r²SCAN": {"shape": "One F lies on a 6-fold site of O, with 6 Mg at 2.16 to 2.25 Å. A 6-fold site of O is empty, 3.03 Å from the F.", "largest_force_eV_per_Å": 0.02, "triplet_above_the_closed_shell_at_this_structure_and_k_point_eV": 3.13, "nearest_and_most_shifted_atoms": {"columns": "atom, x, y and z (Å from the defect's middle), Bader charge (e), and initial-state shift (eV; F 1s, Mg 2p and O 1s) from its own site in the perfect crystal, or for one of the defect's own atoms from its reference", "rows": ["F1 -1.073 -0.001 1.072 -0.95 -0.07", "Mg2 -1.041 0.001 -1.181 +1.62 +0.69", "Mg3 1.182 0.002 1.043 +1.62 +0.69", "Mg4 1.072 -2.118 -1.070 +1.64 +0.35", "Mg5 1.073 2.121 -1.071 +1.64 +0.35", "Mg6 3.218 0.000 -1.079 +1.64 +0.35", "Mg7 1.083 0.001 -3.218 +1.64 +0.35", "Mg8 -3.236 0.002 1.034 +1.67 +0.66", "Mg9 -1.034 0.001 3.238 +1.67 +0.66", "Mg10 -1.030 -2.205 1.030 +1.67 +0.69", "Mg11 -1.029 2.209 1.031 +1.67 +0.69", "O12 -3.113 0.002 3.113 -1.66 +0.44", "O13 -3.110 -2.079 1.030 -1.66 +0.46", "O14 -1.030 -2.080 3.111 -1.66 +0.46", "O15 -3.109 2.081 1.030 -1.66 +0.46", "O16 -1.030 2.081 3.110 -1.66 +0.46", "O17 -1.036 2.088 -1.049 -1.68 +0.51", "O18 1.048 2.088 1.038 -1.68 +0.51"]}, "references": {"F_O(+1)": "One F lies on a 6-fold site of O, with 6 Mg at 2.21 Å."}, "primitive_cell_Å": ["2.1019 -2.1019 0.0000", "-2.1019 0.0000 -2.1019", "2.1019 2.1019 0.0000"], "supercell_matrix": [[1, 4, 5], [-1, -2, 3], [3, -2, -1]], "nearest_image_Å": 12.6}, "run_times": ["r²SCAN relaxation in VASP, with core levels and a triplet's single point, 2 runs (159 to 160 atoms): 283 to 513 s each on 16 vCPUs (AMD EPYC, Intel Xeon).", "r²SCAN relaxation of the perfect cell in VASP, with core levels and Bader charges (160 atoms): 262 s on 16 vCPUs (AMD EPYC).", "r²SCAN single point in VASP, and its Bader charges in critic2, 3 runs (159 to 160 atoms): 184 to 300 s each on 16 vCPUs (AMD EPYC).", "r²SCAN single points without a core hole and with each, in VASP, from a semilocal warm-up, 4 runs (159 to 160 atoms): 244 to 568 s each on 16 vCPUs (AMD EPYC).", "HSE06 single point without a core hole, in VASP, from a semilocal warm-up, 3 runs (159 to 160 atoms): 462 to 581 s each on 16 vCPUs (AMD EPYC).", "HSE06 single point with a core hole, in VASP, from a semilocal warm-up, 6 runs (159 to 160 atoms): 521 to 730 s each on 16 vCPUs (AMD EPYC).", "PBEsol single points without a core hole and with each, in VASP, from a semilocal warm-up, 4 runs (159 to 160 atoms): 106 to 380 s each on 16 vCPUs (AMD EPYC).", "PBEsol single point without a core hole, in VASP, from a semilocal warm-up (160 atoms): 59 s on 16 vCPUs (AMD EPYC)."]}